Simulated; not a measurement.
{"formula": "NaCrVCl6", "space_group": "P-31c", "property": "magnetic ground state among collinear orders", "method": {"name": "r²SCAN+U (U = 1 eV on Cr and 1 eV on V)", "program": "dft", "known_error": "On oxides and halides with a U in our tests, it told rightly whether a magnet has a net moment or is an antiferromagnet in 158 of 184, missed measured ordered moments by 0.3 μB on average, and gave an order to 10 of 11 that really have none. Its competing phases and elements may have used any of our builds. Put on one zero, their energies agreed within 0.13 meV per atom in nine of ten, but about one magnetic run in fifty ended in another state."}, "notes": ["The moments are spins alone, and a site's is that within a sphere whose radius is about 0.4 of its atom's shortest bond.", "In our tests on five chlorides and bromides, the gap in r²SCAN with a U was up to 1.5 eV too narrow."], "caution": "Some of these results are doubtful; see the notes after them.", "structure": {"cell": {"a": 6.269, "c": 12.178}, "sites": [["Na", "2b", 0, 0, 0], ["Cr", "2c", "1/3", "2/3", 0.25], ["V", "2d", "2/3", "1/3", 0.25], ["Cl", "12i", 0.0137, 0.3664, 0.1385]], "relaxed_in": "r²SCAN+U (U = 1 eV on Cr and 1 eV on V)", "starting_structure": "a calculated one from the Alexandria database"}, "values": {"magnetic_order": "ferromagnetic", "kind_of_order_is_decided_in_this_method": false, "net_moment_μB_per_formula_unit": 6.0, "magnetisation_T": 0.34, "site_moments_μB": {"Cr": 2.83, "V": 2.46}, "list_of_orders": [{"order": "parallel spins", "energy_meV_per_magnetic_atom": 0}, {"order": "spins opposed in none of the Cr–V pairs at 3.62 Å and half at 6.09 Å", "energy_meV_per_magnetic_atom": 0.3}, {"order": "spins opposed in none of the Cr–V pairs at 3.62 Å and all at 6.09 Å", "energy_meV_per_magnetic_atom": 0.5}, {"order": "spins opposed in 1/3 of the Cr–V pairs at 3.62 Å and none at 6.09 Å", "energy_meV_per_magnetic_atom": 8.4}, {"order": "spins opposed in all of the Cr–V pairs at 3.62 Å and none at 6.09 Å", "energy_meV_per_magnetic_atom": 25}, {"order": "Cr opposed to V (spins opposed in all of the Cr–V pairs at 3.62 Å and all at 6.09 Å)", "energy_meV_per_magnetic_atom": 25}]}, "ground_state": {"method": "r²SCAN+U", "program": "dft", "energy_above_hull_meV_per_atom": 0}, "notes_on_the_results": {"notes": ["By their coarse meshes of k-points, the list's energies can be several meV off.", "The magnetic order is undecided, since the lowest states are too close to rank with confidence. One of them has opposed spins and no net moment, and the values are for another.", "This is the lowest state found from 16 collinear starts. The list's distances and energies, per Cr or V atom, are from rougher runs with fewer k-points, on the structure relaxed from parallel spins. With the full k-points, and relaxed only where that promised a gain, the best other state lies 0.3 meV per Cr or V atom higher. In the rougher runs, an opposed order at +0.5 meV per Cr or V atom has a gap in r²SCAN+U that is 0.06 eV wider than parallel spins'. The list leaves out further states, from +8.4 up."]}}